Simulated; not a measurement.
{"formula": "BaAgAl2", "space_group": "Cmcm", "property": "optical response and colour of a metal", "method": {"name": "r²SCAN", "program": "dft", "known_error": "In our tests on 21 metals, its reflectance near 633 nm missed the measured one by 4 percentage points in the median, but by 19 to 28 in copper, TiN and AuAl₂, and in an earlier test by 38 in VN."}, "notes": ["The spectrum is that of independent particles, without local fields or spin–orbit coupling. The free electrons' damping isn't calculated, but taken as 0.1 eV. The transitions between bands are smeared by 0.1 eV, and their lifetimes, which would smooth peaks and dips, are left out.", "A reflectance is a flat surface's at normal incidence, and the colour is that of its mirror reflection in daylight. They and ε are means over polarisations. The film is free-standing and has that mean ε, and the sunlight is AM1.5G. The sphere is far smaller than the wavelength, and a value for a range is a mean over photon energy. The dip is the lowest clear local minimum from 390 to 750 nm, and its place is only rough.", "r²SCAN puts the filled d bands of Ag too high, so any transitions from them begin too low, in a true metal by some tenths of an eV.", "The lowest plasmon is taken as the first energy at which ε₁ rises through zero with an ε₂ under 2, or under 5 if that zero is sharp. The strongest peak of energy loss can lie far higher. Over 8 eV ε₁ often grazes zero, so the plasmon can be many eV wide, and another zero could have counted. Its energy hasn't been tested against measurement."], "values": {"unscreened_plasma_energy_of_free_electrons_eV": 4.07, "least_unscreened_plasma_energy_over_polarisations_eV": 3.28, "polarisation_of_plasmon_and_onset": "along c", "lowest_plasmon_eV": 9.95, "interband_onset_eV": null, "reflectance_percent": {"450 nm": 48, "550 nm": 46, "633 nm": 50, "650 nm": 50}, "permittivity_at_633_nm": {"ε1": 0.38, "ε2": 17}, "dip_in_reflectance": {"wavelength_nm": 540, "reflectance_percent": 46}, "interband_ε2": {"0.5 eV": 42, "0.75 eV": 23, "1 eV": 20, "1.25 eV": 15, "1.5 eV": 14, "2 eV": 16, "3 eV": 14, "5 eV": 4.0}, "colour_CIELAB": {"L*": 75, "a*": 3, "b*": -1, "C*": 3}, "sunlight_absorbed_by_an_opaque_piece_percent": 46, "daylight_through_a_10_nm_film_percent": 30, "width_of_hyperbolic_range_eV": 0.0, "absorption_of_a_small_sphere_in_water_um2_per_um3": {"400 to 700 nm": 17, "700 to 1350 nm": 8.0}, "mean_interband_ε2_from_800_to_2500_nm": 20}, "structure": {"cell": {"a": 4.383, "b": 12.587, "c": 7.574}, "sites": [["Ba", "4c", 0, 0.0421, 0.25], ["Ag", "4c", 0, 0.7684, 0.25], ["Al", "8f", 0, 0.315, 0.0663]], "relaxed_in": "r²SCAN", "starting_structure": "a calculated one from the Alexandria database"}, "ground_state": {"method": "r²SCAN", "program": "dft", "energy_above_hull_meV_per_atom": 28, "magnetic_order": "none"}, "notes_on_the_results": {"notes": ["The free electrons' plasma energy is 4.07 eV (4.3 along a, 3.3 along b and 4.5 along c). The plasmon is given for light polarised along c, where the crystal conducts best. That polarisation's ε₁ first rises through zero at 1.56 eV, but with an ε₂ of 10 that is too damped to count as a plasmon. The lowest zero that is sharp, or has little loss, is the plasmon at 9.95 eV.", "For light polarised along c, the ε₂ of the transitions between bands is already over 1 at 0.3 eV, the lowest energy that is looked at, so no onset is given. A clear window, in which it stays under 1 just above the plasmon, is looked for only where the plasmon lies under 5 eV.", "At 633 nm, by axis, ε is −1.7 + 18i along a, −0.12 + 13i along b and 3.0 + 19i along c. Depending on the polarisation, it reflects 54% along a, 47% along b and 50% along c, a contrast of 7 points.", "The absorption of a small sphere of it in water has no strong, clear peak between 0.5 and 5 eV, but rises to 137 μm² per μm³ by 5 eV. The sphere's plasmon needs ε₁ near −3.5 and a small ε₂.", "From 2.40 eV to 3.68 eV, ε₁ is negative for one polarisation and positive for another, and that is the widest of several such stretches. But to count as hyperbolic it has to be larger in size than ε₂ in both, and no such range is 0.05 eV wide. Within that stretch it comes nearest at 2.88 eV, where ε is −3.3 + 13i along a, 2.5 + 9.5i along b and −2.8 + 17i along c."]}, "run_times": {"this_property": ["r²SCAN single point with independent-particle optics (8 atoms, 300 k-points, 105 bands, k·p interpolation between the k-points): 95 s on 4 vCPUs (AMD EPYC)."]}}